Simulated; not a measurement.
{"material": "NiAl(110) on YAlO₃(010) (orthorhombic perovskite structure)", "family": "metal films on oxides and halides", "design": {"metal": "NiAl(110)", "substrate": "YAlO3(010)"}, "interface": "NiAl(110) on YAlO₃(010) (orthorhombic perovskite structure)", "metal_structure": "caesium chloride", "model": "A clean film on a clean face, at 0 K. It is strained to a common cell with at least six of its atoms to a layer, and never to a smaller one or a multiple of that, even where the two lattices match, so it usually meets the face at many different sites. The work of adhesion is the work to part them, or twice the metal's surface energy if that is less. The contact angle follows from it by the Young–Dupré equation.", "method": "r²SCAN+rVV10 with PAW at 450 eV, in the DFT code. The learned potential PET-MAD searched for the face's reconstruction and the film's placing, and DFT relaxed the lowest that it found, with the ceramic's lower half held and the film's outer layers rigid. There is no dipole correction. The ceramic's surface energy is that of the lowest reconstruction that PET-MAD found in short searches of the face's smallest cell and of larger ones, by r²SCAN+rVV10, with its own PAW datasets and a smooth cutoff centred on 540 eV. It was relaxed on the slab's top, and the underside's share was taken off, so that the value is for a slab with it on both faces. A longer search might lower it. Each material's crystal, the ceramic's surface energy, the metal's and an insulator's band edges were calculated once beforehand, and aren't among this design's timed runs. The crystals and edges are from the DFT code, and a surface energy whose method isn't given above is from the DFT code.", "check_against_measurements": {"summary": "The work of adhesion was compared with published wetting, mostly read at second hand (Harding 1970, Ogino 1973, Li 1992, Gladkikh 2015, and others). Nearly all is of liquid drops, whose works were divided by 0.78, the median ratio of the liquids' measured tensions to the calculated surface energies. On 46 pairs, changes were 0.73 J/m² off, against 0.84 for predicting none, but changes of substrate alone were no better than predicting none, and Fe, Co and Ni on silica came out about 1 J/m² too low. So the least change is supported only for a change of metal. A single contact angle, fitted to all pairs, does better, at 0.60. Pairs that reacted in the laboratory were left out, though some are allowed here, such as Ti on MgO. The angle was not scored, and the height and the barrier are unchecked. Three pairs that were found later, on Y₂O₃ and BaTiO₃, were missed by 0.4 to 0.6 J/m², and leave those figures nearly as they are. Only 16 of the listed crystals were compared, so the rest are unchecked, as are films of Sb, Bi and compounds.", "properties": {"work of adhesion": {"bar": "missed, with an error in a change of 0.73 J/m² where at most 0.45 was allowed, and 73% of signs right where 80% were needed", "least_change_taken_as_resolved": "0.8 J/m²"}}, "failed": {"a work of adhesion's change between two substrates": "an error in a change of 0.68 J/m², against a bar of 0.45 and 0.60 for predicting no change"}}, "warnings": ["This face is polar, so half of its outermost plane was moved to the slab's other side. A real one may be compensated otherwise.", "The film is perfectly ordered, and none of its elements is let gather at a face. Its contact angle is only formal."], "caution": "Some of these results are doubtful; see the notes after them.", "work_of_adhesion_J_per_m2": null, "work_to_part_J_per_m2": null, "work_to_part_before_sides_relax_J_per_m2": null, "work_to_part_by_PET_MAD_J_per_m2": null, "given_back_as_sides_relax_J_per_m2": null, "contact_angle_degrees": null, "metal_surface_energy_J_per_m2": 2.0, "ceramic_surface_energy_mean_of_both_faces_J_per_m2": 1.95, "first_layer_above_highest_ceramic_atom_angstrom": 1.8, "first_layer_to_nearest_ceramic_atom": {"Al–Al": {"least_angstrom": 2.49, "mean_angstrom": 2.8, "film_atoms": 9, "film_atoms_near_the_least": 6, "near_means_within_angstrom": 0.35}, "Al–O": {"least_angstrom": 1.78, "mean_angstrom": 2.32, "film_atoms": 9, "film_atoms_near_the_least": 6, "near_means_within_angstrom": 0.35}, "Al–Y": {"least_angstrom": 3.58, "mean_angstrom": 3.76, "film_atoms": 9, "film_atoms_near_the_least": 7, "near_means_within_angstrom": 0.35}, "Ni–Al": {"least_angstrom": 2.26, "mean_angstrom": 2.77, "film_atoms": 9, "film_atoms_near_the_least": 5, "near_means_within_angstrom": 0.35}, "Ni–O": {"least_angstrom": 2.11, "mean_angstrom": 2.8, "film_atoms": 9, "film_atoms_near_the_least": 2, "near_means_within_angstrom": 0.35}, "Ni–Y": {"least_angstrom": 3.73, "mean_angstrom": 4.08, "film_atoms": 9, "film_atoms_near_the_least": 6, "near_means_within_angstrom": 0.35}}, "in_the_top_angstrom_of_a_cell_of_the_bare_face": "2 O and 1 Al, for the reconstruction under the film", "area_angstrom2": 109.8, "film_principal_strains": [0.0444, 0.0117], "angle_as_laid_between_film_shortest_in_plane_bond_and_face_shortest_repeat_degrees": 0.0, "k_mesh": [5, 1, 1], "electron_barrier_with_HSE06_edges_eV": null, "ceramic_HSE06_gap_on_its_mesh_eV": 7.38, "barrier_range_over_the_middle_atoms_eV": null, "barrier_definition": "The bulk's HSE06 conduction edge, lined up on the electrostatic potential at the slab's middle atoms, less the slab's r²SCAN+rVV10 Fermi level. The range is the span of those atoms' line-ups. That span is between single sites of a thin, relaxed slab, and isn't the mean's error. In 173 test designs the innermost atoms alone moved the mean by at most about 0.25 eV.", "bulk_HSE06_and_r2SCAN_edges_seconds_on_16_CPUs": 37, "crystals": ["YAlO₃ is indexed in Pnma, with a = 5.310 Å, b = 7.362 Å, c = 5.168 Å, as DFT relaxed it. It started from the Materials Project's entry mp-3792, which PET-MAD relaxed first.", "NiAl is indexed in Pm-3m, with a = 2.857 Å, as DFT relaxed it. It started from the Crystallography Open Database's entry 9008802, which PET-MAD relaxed first."], "structure_relaxed_by_PET_MAD": {"cell_angstrom": [[5.168, 0.0, 0.0], [0.0, 21.242, 0.0], [0.0, 0.0, 33.749]], "elements": ["Al", "Al", "Al", "Al", "O", "O", "O", "O", "O", "O", "O", "O", "Y", "Y", "Y", "Y", "Y", "Y", "Y", "Y", "O", "O", "O", "O", "O", "O", "O", "O", "O", "O", "O", "O", "O", "O", "O", "O", "Al", "Al", "Al", "Al", "Al", "Al", "Al", "Al", "O", "O", "O", "O", "O", "O", "O", "O", "Y", "Y", "Y", "Y", "Y", "Y", "Y", "Y", "O", "O", "O", "O", "O", "O", "O", "O", "O", "O", "O", "O", "O", "O", "O", "O", "Al", "Al", "Al", "Al", "Al", "Al", "Al", "Al", "O", "O", "O", "O", "O", "O", "O", "O", "Y", "Y", "Y", "Y", "Y", "Y", "Y", "Y", "O", "O", "O", "O", "O", "O", "O", "O", "O", "O", "O", "O", "O", "O", "O", "O", "Al", "Al", "Al", "Al", "Al", "Al", "Al", "Al", "O", "O", "O", "O", "O", "O", "O", "O", "Y", "Y", "Y", "Y", "Y", "Y", "Y", "Y", "O", "O", "O", "O", "O", "O", "O", "O", "O", "O", "O", "O", "O", "O", "O", "O", "Al", "Al", "Al", "Al", "Al", "Al", "Al", "Al", "Al", "Al", "Al", "Al", "Al", "Ni", "Ni", "Ni", "Ni", "Ni", "Ni", "Ni", "Ni", "Ni", "Al", "Al", "Al", "Al", "Al", "Al", "Al", "Al", "Al", "Ni", "Ni", "Ni", "Ni", "Ni", "Ni", "Ni", "Ni", "Ni", "Al", "Al", "Al", "Al", "Al", "Al", "Al", "Al", "Al", "Ni", "Ni", "Ni", "Ni", "Ni", "Ni", "Ni", "Ni", "Ni", "Al", "Al", "Al", "Al", "Al", "Al", "Al", "Al", "Al", "Ni", "Ni", "Ni", "Ni", "Ni", "Ni", "Ni", "Ni", "Ni"], "positions_angstrom": [[2.861, 2.301, 5.73], [2.861, 7.611, 5.73], [2.861, 12.922, 5.73], [2.861, 18.232, 5.73], [2.611, 0.68, 5.5], [2.611, 5.991, 5.5], [2.611, 11.301, 5.5], [2.611, 16.612, 5.5], [4.262, 3.211, 5.828], [4.262, 8.521, 5.828], [4.262, 13.832, 5.828], [4.262, 19.142, 5.828], [2.614, 5.021, 7.372], [2.614, 10.331, 7.372], [2.614, 15.642, 7.372], [2.614, 20.952, 7.372], [0.01, 2.385, 7.584], [0.01, 7.695, 7.584], [0.01, 13.006, 7.584], [0.01, 18.316, 7.584], [0.429, 0.174, 7.537], [0.429, 5.485, 7.537], [0.429, 10.795, 7.537], [0.429, 16.106, 7.537], [2.119, 2.796, 7.29], [2.119, 8.107, 7.29], [2.119, 13.417, 7.29], [2.119, 18.728, 7.29], [4.065, 3.738, 9.005], [4.065, 9.049, 9.005], [4.065, 14.359, 9.005], [4.065, 19.67, 9.005], [3.587, 1.106, 8.958], [3.587, 6.417, 8.958], [3.587, 11.727, 8.958], [3.587, 17.038, 8.958], [2.595, 2.661, 9.37], [2.595, 7.971, 9.37], [2.595, 13.282, 9.37], [2.595, 18.592, 9.37], [5.154, 21.233, 9.292], [5.154, 5.302, 9.292], [5.154, 10.612, 9.292], [5.154, 15.922, 9.292], [1.494, 4.165, 9.636], [1.494, 9.476, 9.636], [1.494, 14.786, 9.636], [1.494, 20.097, 9.636], [1.072, 1.573, 9.689], [1.072, 6.883, 9.689], [1.072, 12.194, 9.689], [1.072, 17.504, 9.689], [0.062, 2.936, 11.189], [0.062, 8.246, 11.189], [0.062, 13.556, 11.189], [0.062, 18.867, 11.189], [2.508, 0.27, 11.145], [2.508, 5.581, 11.145], [2.508, 10.891, 11.145], [2.508, 16.202, 11.145], [3.026, 2.537, 11.182], [3.026, 7.848, 11.182], [3.026, 13.158, 11.182], [3.026, 18.469, 11.182], [4.732, 5.204, 11.152], [4.732, 10.515, 11.152], [4.732, 15.825, 11.152], [4.732, 21.136, 11.152], [1.067, 1.557, 12.687], [1.067, 6.868, 12.687], [1.067, 12.178, 12.687], [1.067, 17.489, 12.687], [1.517, 4.212, 12.687], [1.517, 9.523, 12.687], [1.517, 14.833, 12.687], [1.517, 20.144, 12.687], [0.0, 0.0, 13.01], [0.0, 5.31, 13.01], [0.0, 10.621, 13.01], [0.0, 15.931, 13.01], [2.584, 2.655, 13.01], [2.584, 7.966, 13.01], [2.584, 13.276, 13.01], [2.584, 18.587, 13.01], [3.654, 1.106, 13.336], [3.654, 6.421, 13.354], [3.659, 11.724, 13.355], [3.656, 17.032, 13.344], [4.097, 3.765, 13.345], [4.098, 9.074, 13.364], [4.105, 14.377, 13.358], [4.099, 19.69, 13.332], [2.635, 5.023, 14.855], [2.663, 10.338, 14.844], [2.66, 15.682, 14.865], [2.645, 20.972, 14.843], [5.089, 2.361, 14.85], [5.083, 7.677, 14.876], [5.113, 13.015, 14.878], [5.104, 18.335, 14.852], [0.449, 0.103, 14.858], [0.433, 5.441, 14.876], [0.46, 10.74, 14.865], [0.458, 16.058, 14.864], [2.119, 2.786, 14.879], [2.135, 8.085, 14.892], [2.165, 13.4, 14.904], [2.137, 18.713, 14.883], [4.073, 3.763, 16.334], [4.101, 9.082, 16.437], [4.14, 14.411, 16.412], [4.084, 19.718, 16.311], [3.658, 1.11, 16.285], [3.621, 6.408, 16.358], [3.687, 11.685, 16.37], [3.676, 17.035, 16.342], [2.603, 2.626, 16.735], [2.569, 7.944, 16.749], [2.62, 13.325, 16.76], [2.621, 18.619, 16.751], [-0.062, 21.226, 16.693], [-0.076, 5.269, 16.699], [0.049, 10.599, 16.684], [0.018, 15.983, 16.695], [1.453, 4.217, 17.129], [1.497, 9.503, 17.07], [1.528, 14.882, 17.092], [1.46, 20.154, 17.158], [1.038, 1.524, 17.066], [0.988, 6.834, 17.122], [1.054, 12.162, 17.108], [1.08, 17.503, 17.093], [0.06, 2.862, 18.559], [-0.041, 8.126, 18.611], [0.114, 13.666, 18.606], [0.099, 18.858, 18.648], [2.331, 0.349, 18.717], [2.317, 5.63, 18.691], [2.649, 10.926, 18.407], [2.524, 16.298, 18.616], [3.083, 2.436, 18.502], [3.001, 7.805, 18.553], [3.096, 13.095, 18.51], [3.154, 18.471, 18.498], [4.494, 5.125, 18.613], [4.791, 10.378, 18.761], [4.705, 15.963, 18.676], [4.53, 21.122, 18.568], [0.903, 1.516, 20.096], [0.712, 6.722, 20.263], [0.1, 12.554, 20.445], [1.335, 17.549, 20.194], [1.26, 4.186, 20.148], [1.879, 10.443, 20.37], [1.378, 14.948, 20.171], [0.973, 20.161, 20.373], [-0.244, 0.213, 20.283], [-0.268, 5.193, 20.346], [0.138, 10.803, 20.421], [0.17, 16.215, 20.382], [3.715, 22.675, 22.248], [5.76, 20.015, 22.179], [7.266, 25.076, 21.774], [3.918, 29.662, 22.31], [5.986, 27.707, 22.153], [7.549, 32.044, 22.099], [3.794, 36.675, 22.341], [5.553, 34.286, 22.146], [7.341, 39.027, 21.87], [6.339, 22.734, 22.218], [3.292, 20.22, 22.201], [4.578, 25.014, 22.32], [6.501, 29.917, 22.528], [3.35, 27.245, 22.271], [4.72, 31.889, 22.598], [6.491, 36.524, 22.332], [2.99, 34.369, 22.5], [4.585, 38.969, 22.305], [5.588, 23.773, 24.202], [7.332, 21.397, 24.141], [3.908, 26.116, 24.294], [5.622, 30.798, 24.415], [7.446, 28.471, 24.241], [3.872, 33.213, 24.329], [5.617, 37.873, 24.209], [7.309, 35.54, 24.318], [3.908, 40.272, 24.218], [4.793, 21.386, 24.191], [6.539, 40.194, 24.112], [2.956, 23.8, 24.224], [4.847, 28.433, 24.244], [6.516, 26.136, 24.054], [3.025, 30.851, 24.308], [4.77, 35.516, 24.24], [6.455, 33.142, 24.188], [2.976, 37.917, 24.244], [3.9, 22.562, 26.228], [5.622, 20.202, 26.228], [7.345, 24.922, 26.228], [3.9, 29.643, 26.228], [5.622, 27.283, 26.228], [7.345, 32.003, 26.228], [3.9, 36.724, 26.228], [5.622, 34.363, 26.228], [7.345, 39.084, 26.228], [6.484, 22.562, 26.228], [3.038, 20.202, 26.228], [4.761, 24.922, 26.228], [6.484, 29.643, 26.228], [3.038, 27.283, 26.228], [4.761, 32.003, 26.228], [6.484, 36.724, 26.228], [3.038, 34.363, 26.228], [4.761, 39.084, 26.228], [5.622, 23.742, 28.249], [7.345, 21.382, 28.249], [3.9, 26.103, 28.249], [5.622, 30.823, 28.249], [7.345, 28.463, 28.249], [3.9, 33.183, 28.249], [5.622, 37.904, 28.249], [7.345, 35.544, 28.249], [3.9, 40.264, 28.249], [4.761, 21.382, 28.249], [6.484, 40.264, 28.249], [3.038, 23.742, 28.249], [4.761, 28.463, 28.249], [6.484, 26.103, 28.249], [3.038, 30.823, 28.249], [4.761, 35.543, 28.249], [6.484, 33.183, 28.249], [3.038, 37.904, 28.249]]}, "structure_relaxed_by_DFT": {"cell_angstrom": [[5.168, 0.0, 0.0], [0.0, 21.242, 0.0], [0.0, 0.0, 33.749]], "elements": ["Al", "Al", "Al", "Al", "O", "O", "O", "O", "O", "O", "O", "O", "Y", "Y", "Y", "Y", "Y", "Y", "Y", "Y", "O", "O", "O", "O", "O", "O", "O", "O", "O", "O", "O", "O", "O", "O", "O", "O", "Al", "Al", "Al", "Al", "Al", "Al", "Al", "Al", "O", "O", "O", "O", "O", "O", "O", "O", "Y", "Y", "Y", "Y", "Y", "Y", "Y", "Y", "O", "O", "O", "O", "O", "O", "O", "O", "O", "O", "O", "O", "O", "O", "O", "O", "Al", "Al", "Al", "Al", "Al", "Al", "Al", "Al", "O", "O", "O", "O", "O", "O", "O", "O", "Y", "Y", "Y", "Y", "Y", "Y", "Y", "Y", "O", "O", "O", "O", "O", "O", "O", "O", "O", "O", "O", "O", "O", "O", "O", "O", "Al", "Al", "Al", "Al", "Al", "Al", "Al", "Al", "O", "O", "O", "O", "O", "O", "O", "O", "Y", "Y", "Y", "Y", "Y", "Y", "Y", "Y", "O", "O", "O", "O", "O", "O", "O", "O", "O", "O", "O", "O", "O", "O", "O", "O", "Al", "Al", "Al", "Al", "Al", "Al", "Al", "Al", "Al", "Al", "Al", "Al", "Al", "Ni", "Ni", "Ni", "Ni", "Ni", "Ni", "Ni", "Ni", "Ni", "Al", "Al", "Al", "Al", "Al", "Al", "Al", "Al", "Al", "Ni", "Ni", "Ni", "Ni", "Ni", "Ni", "Ni", "Ni", "Ni", "Al", "Al", "Al", "Al", "Al", "Al", "Al", "Al", "Al", "Ni", "Ni", "Ni", "Ni", "Ni", "Ni", "Ni", "Ni", "Ni", "Al", "Al", "Al", "Al", "Al", "Al", "Al", "Al", "Al", "Ni", "Ni", "Ni", "Ni", "Ni", "Ni", "Ni", "Ni", "Ni"], "positions_angstrom": [[2.861, 2.301, 5.73], [2.861, 7.611, 5.73], [2.861, 12.922, 5.73], [2.861, 18.232, 5.73], [2.611, 0.68, 5.5], [2.611, 5.991, 5.5], [2.611, 11.301, 5.5], [2.611, 16.612, 5.5], [4.262, 3.211, 5.828], [4.262, 8.521, 5.828], [4.262, 13.832, 5.828], [4.262, 19.142, 5.828], [2.614, 5.021, 7.372], [2.614, 10.331, 7.372], [2.614, 15.642, 7.372], [2.614, 20.952, 7.372], [0.01, 2.385, 7.584], [0.01, 7.695, 7.584], [0.01, 13.006, 7.584], [0.01, 18.316, 7.584], [0.429, 0.174, 7.537], [0.429, 5.485, 7.537], [0.429, 10.795, 7.537], [0.429, 16.106, 7.537], [2.119, 2.796, 7.29], [2.119, 8.107, 7.29], [2.119, 13.417, 7.29], [2.119, 18.728, 7.29], [4.065, 3.738, 9.005], [4.065, 9.049, 9.005], [4.065, 14.359, 9.005], [4.065, 19.67, 9.005], [3.587, 1.106, 8.958], [3.587, 6.417, 8.958], [3.587, 11.727, 8.958], [3.587, 17.038, 8.958], [2.595, 2.661, 9.37], [2.595, 7.971, 9.37], [2.595, 13.282, 9.37], [2.595, 18.592, 9.37], [5.154, 21.233, 9.292], [5.154, 5.302, 9.292], [5.154, 10.612, 9.292], [5.154, 15.922, 9.292], [1.494, 4.165, 9.636], [1.494, 9.476, 9.636], [1.494, 14.786, 9.636], [1.494, 20.097, 9.636], [1.072, 1.573, 9.689], [1.072, 6.883, 9.689], [1.072, 12.194, 9.689], [1.072, 17.504, 9.689], [0.062, 2.936, 11.189], [0.062, 8.246, 11.189], [0.062, 13.556, 11.189], [0.062, 18.867, 11.189], [2.508, 0.27, 11.145], [2.508, 5.581, 11.145], [2.508, 10.891, 11.145], [2.508, 16.202, 11.145], [3.026, 2.537, 11.182], [3.026, 7.848, 11.182], [3.026, 13.158, 11.182], [3.026, 18.469, 11.182], [4.732, 5.204, 11.152], [4.732, 10.515, 11.152], [4.732, 15.825, 11.152], [4.732, 21.136, 11.152], [1.067, 1.557, 12.687], [1.067, 6.868, 12.687], [1.067, 12.178, 12.687], [1.067, 17.489, 12.687], [1.517, 4.212, 12.687], [1.517, 9.523, 12.687], [1.517, 14.833, 12.687], [1.517, 20.144, 12.687], [0.0, 0.0, 13.01], [0.0, 5.31, 13.01], [0.0, 10.621, 13.01], [0.0, 15.931, 13.01], [2.584, 2.655, 13.01], [2.584, 7.966, 13.01], [2.584, 13.276, 13.01], [2.584, 18.587, 13.01], [3.651, 1.101, 13.324], [3.653, 6.415, 13.342], [3.657, 11.718, 13.343], [3.654, 17.028, 13.332], [4.098, 3.76, 13.334], [4.1, 9.068, 13.353], [4.107, 14.372, 13.345], [4.1, 19.686, 13.321], [2.635, 5.022, 14.852], [2.665, 10.332, 14.838], [2.658, 15.679, 14.857], [2.64, 20.972, 14.836], [5.089, 2.361, 14.846], [5.087, 7.673, 14.871], [5.115, 13.011, 14.872], [5.105, 18.331, 14.847], [0.444, 0.1, 14.846], [0.433, 5.433, 14.866], [0.464, 10.731, 14.851], [0.456, 16.052, 14.852], [2.12, 2.784, 14.869], [2.143, 8.075, 14.88], [2.168, 13.394, 14.892], [2.138, 18.708, 14.87], [4.072, 3.763, 16.327], [4.11, 9.078, 16.433], [4.139, 14.414, 16.395], [4.08, 19.716, 16.3], [3.656, 1.113, 16.265], [3.631, 6.41, 16.344], [3.701, 11.684, 16.349], [3.676, 17.036, 16.326], [2.599, 2.626, 16.723], [2.57, 7.938, 16.736], [2.622, 13.327, 16.743], [2.615, 18.619, 16.732], [-0.068, 21.228, 16.677], [-0.074, 5.269, 16.689], [0.062, 10.596, 16.67], [0.015, 15.982, 16.68], [1.456, 4.219, 17.115], [1.516, 9.506, 17.038], [1.531, 14.886, 17.072], [1.457, 20.159, 17.133], [1.031, 1.527, 17.046], [0.993, 6.832, 17.099], [1.061, 12.165, 17.082], [1.076, 17.505, 17.065], [0.051, 2.861, 18.542], [-0.053, 8.117, 18.582], [0.116, 13.666, 18.582], [0.082, 18.855, 18.614], [2.318, 0.345, 18.7], [2.315, 5.625, 18.685], [2.671, 10.929, 18.375], [2.518, 16.306, 18.598], [3.075, 2.428, 18.486], [2.997, 7.795, 18.54], [3.102, 13.094, 18.486], [3.138, 18.469, 18.48], [4.494, 5.124, 18.596], [4.821, 10.373, 18.738], [4.705, 15.974, 18.646], [4.519, 21.126, 18.529], [0.894, 1.502, 20.083], [0.737, 6.701, 20.222], [0.119, 12.554, 20.416], [1.315, 17.553, 20.186], [1.246, 4.162, 20.149], [1.931, 10.501, 20.35], [1.369, 14.949, 20.141], [0.903, 20.143, 20.352], [-0.278, 0.214, 20.243], [-0.274, 5.189, 20.339], [0.172, 10.802, 20.398], [0.159, 16.21, 20.352], [3.719, 22.636, 22.228], [5.782, 20.046, 22.16], [7.257, 25.045, 21.762], [3.903, 29.644, 22.261], [6.096, 27.757, 22.065], [7.553, 32.057, 22.082], [3.806, 36.688, 22.306], [5.531, 34.282, 22.117], [7.347, 39.047, 21.837], [6.339, 22.701, 22.175], [3.283, 20.193, 22.235], [4.559, 24.983, 22.302], [6.48, 29.968, 22.507], [3.413, 27.206, 22.231], [4.712, 31.872, 22.561], [6.513, 36.512, 22.282], [2.98, 34.386, 22.447], [4.587, 38.994, 22.284], [5.575, 23.772, 24.15], [7.337, 21.393, 24.111], [3.914, 26.111, 24.257], [5.6, 30.805, 24.382], [7.468, 28.469, 24.181], [3.871, 33.214, 24.265], [5.61, 37.87, 24.155], [7.312, 35.544, 24.272], [3.921, 40.265, 24.188], [4.808, 21.382, 24.156], [6.543, 40.183, 24.087], [2.921, 23.82, 24.149], [4.881, 28.417, 24.171], [6.517, 26.141, 23.979], [3.009, 30.852, 24.265], [4.773, 35.513, 24.195], [6.457, 33.151, 24.142], [2.96, 37.924, 24.193], [3.898, 22.564, 26.173], [5.621, 20.203, 26.173], [7.343, 24.924, 26.173], [3.898, 29.644, 26.173], [5.621, 27.284, 26.173], [7.343, 32.004, 26.173], [3.898, 36.725, 26.173], [5.621, 34.365, 26.173], [7.343, 39.085, 26.173], [6.482, 22.564, 26.173], [3.036, 20.203, 26.173], [4.759, 24.924, 26.173], [6.482, 29.644, 26.173], [3.036, 27.284, 26.173], [4.759, 32.004, 26.173], [6.482, 36.725, 26.173], [3.036, 34.365, 26.173], [4.759, 39.085, 26.173], [5.621, 23.744, 28.193], [7.344, 21.384, 28.193], [3.898, 26.104, 28.193], [5.621, 30.824, 28.193], [7.344, 28.464, 28.193], [3.898, 33.184, 28.193], [5.621, 37.905, 28.193], [7.344, 35.545, 28.193], [3.898, 40.265, 28.193], [4.759, 21.384, 28.193], [6.482, 40.265, 28.193], [3.036, 23.744, 28.193], [4.759, 28.464, 28.193], [6.482, 26.104, 28.193], [3.036, 30.824, 28.193], [4.759, 35.545, 28.193], [6.482, 33.184, 28.193], [3.036, 37.905, 28.193]]}, "notes_on_the_results": {"warnings": ["The film wasn't laid on the reconstruction whose surface energy is given, but on a costlier one. On the lower one its height, its structure and any barrier could differ a good deal."], "why_null": "Values of work_of_adhesion_J_per_m2, work_to_part_J_per_m2, work_to_part_before_sides_relax_J_per_m2, work_to_part_by_PET_MAD_J_per_m2, given_back_as_sides_relax_J_per_m2, contact_angle_degrees, electron_barrier_with_HSE06_edges_eV and barrier_range_over_the_middle_atoms_eV that aren't known to be sound are left out."}, "run_times": ["search of a film's placings with PET-MAD (232 atoms): 293 s on 16 vCPUs (AMD EPYC).", "r²SCAN+rVV10 relaxation of a slab, 5 runs (72 to 232 atoms): 52 to 2,132 s each on 16 vCPUs (AMD EPYC, Intel Xeon).", "r²SCAN+rVV10 levels of a slab (232 atoms): 130 s on 16 vCPUs (AMD EPYC)."]}